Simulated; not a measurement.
{"formula": "Ag2AuZn5", "space_group": "I4/mmm", "property": "Mössbauer parameters", "of": {"nucleus": "197Au"}, "method": {"name": "r²SCAN", "program": "dft", "known_error": "Those of linear gold(I) were 11 to 38% too small, and those of square-planar gold(III) up to 1.9 mm/s off, most of all where the measured one is near zero."}, "notes": ["Spin–orbit coupling is left out, which can move the gradients at and beside Au. In our tests it moved some heavy elements' by next to nothing, and Bi's in Bi₂Se₃ by over half.", "The line was fitted to shifts from −1.47 to +2.45 mm/s, so one outside that range may be further off."], "caution": "Some of these results are doubtful; see the notes after them.", "structure": {"cell": {"a": 4.088, "c": 14.54}, "sites": [["Ag", "4e", 0, 0, 0.2519], ["Au", "2a", 0, 0, 0], ["Zn", "2b", 0, 0, 0.5], ["Zn", "8g", 0, 0.5, 0.1215]], "relaxed_in": "r²SCAN", "starting_structure": "a calculated one from the Alexandria database"}, "values": {"sites": {"Au": {"isomer_shift_mm_per_s": null, "quadrupole_splitting_mm_per_s": 0.19}}}, "ground_state": {"method": "r²SCAN", "program": "dft", "energy_above_hull_meV_per_atom": 28, "magnetic_order": "none"}, "notes_on_the_results": {"notes": ["The parameters are for atoms at rest. Velocities are for the γ ray of 77.3 keV. The splitting has the sign of eQVzz, for the ground level's tabulated quadrupole moment Q of +547 mb (Stone, IAEA, INDC(NDS)-0833, 2021).", "At Au the isomer shift comes out as +3.02 mm/s.", "At Au, a coarser mesh of k-points changes the quadrupole splitting by 0.07 mm/s.", "So its gradient, in 10²¹ V/m², isn't given as a value: Vzz = +1.80 along c and η = 0.", "By Löwdin's projections in the DFT code, Au's d orbitals hold 9.76 electrons, and dxy + dx²−y² − (dxz + dyz)/2 − dz² is +0.01, with z along the axis of Vzz. These counts move charge from anions to cations, so they compare only between sites with like neighbours, and to about 0.03 electron. A positive imbalance makes Vzz more positive, but uneven p orbitals, which aren't counted, often outweigh it.", "The isomer shift is against a source in Pt, from the density at the nucleus by a straight line that is fitted to the measured shifts of 12 sites. It misses those by nearly a fifth of their range, so the shift isn't given as a value."]}, "run_times": {"this_property": ["r²SCAN single point with electric field gradients (8 atoms, 3,200 k-points): 76 s on 4 vCPUs (Intel Xeon).", "r²SCAN single point with electric field gradients on a coarser k-mesh as a check (8 atoms, 1,728 k-points): 26 s on 4 vCPUs (Intel Xeon).", "r²SCAN single point (8 atoms, 800 k-points): 23 s on 4 vCPUs (AMD EPYC).", "Together these used 8.3 vCPU-minutes."]}}